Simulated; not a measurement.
{"formula": "MgGeN2", "space_group": "Pna2_1", "property": "barrier to an ion's migration", "of": {"ion": "Mg", "charge": 2, "mechanism": "interstitial", "path": "the easiest"}, "method": {"name": "r²SCAN in a supercell, on paths from nudged elastic bands in the learned potential PET-OMat", "program": "The DFT code, with UPET 0.3.1 and ASE 3.30 for the paths", "known_error": "For insulators' own interstitials we have compared only four barriers with measurements, and plain r²SCAN was 0.2 to 0.4 eV too low for F in three fluorites, and 0.06 for Ag in AgBr."}, "notes": ["The barrier is the least energy, above the lowest form of one isolated interstitial, at which the hops that were found join into an endless path. The energy to make the interstitial, its binding to other defects, and zero-point motion are left out.", "Each energy has its own size correction, for the strain between the defect and its periodic copies, which the potential finds in a cell of 256 atoms.", "Within one search, any second potential only recalculates the energies, with no atom moved, and its figures aren't given here.", "The search follows a limited number of forms and hops, and can miss a lower path.", "Fixed settings of the search for hops, unless a run says otherwise: BFGS relaxes the defect's forms to 0.015 eV/Å or for 150 steps, whichever comes first. A band starts with 5 to 9 images between its ends, and has springs of 1 eV/Å² and the improved tangent. FIRE moves it to 0.3 eV/Å or for 25 steps, and then, with its top image climbing and looser limits for the others, to 0.04 eV/Å or for 80 steps. A band that passes a resting place is split there. A top image that hasn't settled is then moved on its own, by BFGS. A hop is given up if its ends relax to other places, if over 0.12 eV/Å is left on its top image, or if an atom jumps over 2.2 Å between images. In a larger cell BFGS relaxes each form and saddle to 0.01 eV/Å or for 110 steps, with a saddle kept from moving along its band. Any band still running 120 minutes into the search is stopped, and so is any relaxation at 180 minutes.", "Fixed settings of DFT's correction of a hop: it takes up to 10 quasi-Newton steps, which start from the potential's force constants and move no atom over 0.2 Å. They end once the next is predicted to change the energy by under 0.02 eV, or 0.06 after the last that is allowed, and that change is added. A saddle whose first forces reach 0.15 eV/Å (rms) is also tested by a step off it, if any step is left.", "The remaining notes are on the crystal's structure and ground state.", "The gap in r²SCAN is typically 20 to 30% too narrow, by our tests."], "structure": {"cell": {"a": 5.497, "b": 6.606, "c": 5.171}, "sites": [["Mg", "4a", 0.0849, 0.1234, 0], ["Ge", "4a", 0.0736, 0.6258, 0.0078], ["N", "4a", 0.0598, 0.6066, 0.3673], ["N", "4a", 0.1006, 0.1439, 0.406]], "relaxed_in": "r²SCAN", "starting_structure": "a calculated one from the Materials Project"}, "values": {"barrier_eV": 0.69, "path_crosses_the_crystal": "along a", "hops_calculated_in_DFT": [{"between": "form A and form A", "atoms_move_by_Å": [2.17, 1.81], "saddle_above_the_lowest_form_eV": 0.69}], "neighbours_of_the_ion_that_moves_farthest": {"at_the_limiting_saddle": "3 N at 1.96 to 2.07 Å and 3 Ge at 2.64 to 3.02 Å", "nearest_other_atom_there": "Mg at 2.46 Å", "nearest_N_there_had_they_not_moved": "1.88 to 2.07 Å"}, "size_correction_in_the_barrier_eV": 0.02, "by_the_learned_potential_alone": {"barrier_eV": 0.64, "energies_along_the_limiting_hop_without_size_correction_eV": [0.0, 0.31, 0.61, 0.6, 0.62, 0.25, 0.01], "limiting_hop_bows_by_Å": 0.2}}, "ground_state": {"method": "r²SCAN", "program": "dft", "energy_above_hull_meV_per_atom": 0, "magnetic_order": "none"}, "notes_on_the_results": {"notes": ["The supercell has 64 atoms and repeats every 10.0 Å, with the crystal's lattice held. The interstitial is made by adding Mg²⁺, against a uniform background charge, so no polaron goes with it. PET-MAD was tried first, but didn't reach the saddle of a hop that might decide the barrier.", "The potential's own values, the hops' lengths and the size corrections come from structures that the learned potential PET-OMat relaxed and DFT didn't. The potential was trained on PBE, and has no notion of charge.", "As the potential relaxes it, without DFT, the interstitial can rest in several forms. Form A is at (0.30, 0.37, 0.17), with 5 N at 2.04 to 2.30 Å, 1 more N at 2.43 Å and 3 Ge at 2.45 to 2.75 Å. Form B, which is 0.57 eV higher, is at (0.20, 0.91, 0.20), with 4 N at 1.97 to 2.20 Å and 3 Ge at 2.41 to 2.61 Å.", "On the potential's interstitial and saddle, r²SCAN found forces of 0.10 eV/Å (rms). Relaxing them in r²SCAN moved atoms by up to 0.20 Å. That took 1 step for the interstitial and 1 step for the saddle.", "No barrier is given for all three directions, since one candidate hop's saddle wasn't reached or wasn't sought, and the learned potential's rough energy halfway along it leaves open that this hop gives a lower path.", "The remaining notes are on the crystal's structure and ground state.", "An estimate puts this formula's other structure higher. It rests on a stored DFT result in the DFT code's r²SCAN+rVV10, shifted by a fit to the scale of the DFT code's r²SCAN. Only the shift depends on a structure that a learned potential relaxed."]}, "run_times": {"this_property": ["The learned potential PET-MAD, relaxations and nudged elastic bands for an interstitial's hops (65 atoms, at least 15 paths, minima and saddles relaxed again with 257 atoms): 38 min on 16 vCPUs (Intel Xeon).", "The learned potential PET-OMat, relaxations and nudged elastic bands for an interstitial's hops (65 atoms, at least 15 paths, minima and saddles relaxed again with 257 atoms): 36 min on 16 vCPUs (Intel Xeon).", "The learned potential PET-OMat, finite-difference Hessian to precondition DFT's steps, 2 runs (65 atoms): 25 to 26 s each on 4 vCPUs (AMD EPYC).", "r²SCAN single point, 4 runs (65 atoms, 1 k-point, charged cell): 10 to 11 s each on 4 vCPUs (AMD EPYC), summing to 43 s.", "Together these used 20 vCPU-hours."]}}